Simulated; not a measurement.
{"title": "The residual resistivity of amorphous Ru48Si12O40", "composition, at.%": {"Ru": 47.9, "Si": 12.1, "O": 40.0}, "series": ["The residual resistivity of amorphous Ru–Si–O with Ru:Si about 4:1", "The residual resistivity of amorphous Ru–Si–O with about 40 at.% O"], "method": "The Kubo–Greenwood formula, summed by our own script on the levels and velocities of plane-wave PAW DFT in VASP 6.6.1, in r²SCAN, PBEsol and LDA, all on structures that PBEsol relaxed at 520 eV on 2×2×2 k-points. Each method has one self-consistent run on each cell, on 8 other inequivalent k-points, at 400 eV, with a Gaussian smearing of 0.1 eV and the PBE PAW datasets O, Si and Ru. The runs have no spin, and no moments were tried. A periodic cell conducts perfectly by itself, so each one's conductivity, as a mean over directions, was summed with an added scattering rate η of 0.1 to 0.5 eV (a Lorentzian's half width), and fitted to 1/(ρ + aη) + cη. The result is the cells' mean ρ, and the extrapolation is our own. The atoms are at rest, so it leaves out phonons, as well as grain boundaries, surfaces, spin–orbit coupling and localisation beyond the cell.", "structures found by": "Three glasses of 140 atoms in a cube were quenched on the learned potential PET-MAD-XS, which has no spin, with every mass set to 40 u. Each random packing was held at 4200 K for 4 ps, cooled to 1260 K at a fixed volume, in 20 ps, and then further at zero pressure. The learned potential PET-MAD relaxed its atoms, and PBEsol then relaxed those and its volume. That is a far faster quench than any real one, and a deposited film may be less dense, differently ordered, partly crystalline or of several phases.", "our tests": "We haven't tested the size of the glass's cell, or the speed of its quench.", "lab check": "This method missed its lab check on glasses. r²SCAN (or PBEsol, for one with moments) was off by a factor of 1.5 on average, where our limit for passing is 1.35, against the measured resistivities of 14 amorphous alloys of transition metals with Si, Al or N. It was too low for 12 of them, and sevenfold too low for the richest in Si. It also put two of Ti with Si in the wrong order, among three pairs that differ only in composition. All were of two elements, only one had N, and none had Cu, Ru, Rh, Ir, B, C, O or two transition metals.", "doubts": ["Some of these results are doubtful; see the notes after them."], "results": {"r²SCAN": {"the residual resistivity, in µΩ·cm": 343, "the same from each cell alone, µΩ·cm": [361, 342, 326], "the same from η of 0.2 to 0.6 eV, µΩ·cm": 329, "states at the Fermi level, per eV and atom": 0.52}, "PBEsol": {"the residual resistivity, in µΩ·cm": 321, "the same from each cell alone, µΩ·cm": [337, 323, 304], "the same from η of 0.2 to 0.6 eV, µΩ·cm": 308, "states at the Fermi level, per eV and atom": 0.57}, "LDA": {"the residual resistivity, in µΩ·cm": 319, "the same from each cell alone, µΩ·cm": [334, 321, 301], "the same from η of 0.2 to 0.6 eV, µΩ·cm": 306, "states at the Fermi level, per eV and atom": 0.57}}, "the methods' range, as % of their mean": 7, "each element's rough share of the states at the Fermi level within the atoms' spheres, in r²SCAN, %": {"Ru": 95, "Si": 0, "O": 5}, "the relaxed cells, in PBEsol": {"density, g/cm³": 7.34, "shortest and typical distance from an atom of the first element to the nearest of the second, Å": {"Si–Si": [2.75, 2.9], "Si–O": [1.59, 1.61], "Si–Ru": [2.31, 3.24], "O–O": [2.34, 2.59], "O–Ru": [1.8, 2.09], "Ru–Ru": [2.27, 2.48]}}, "the first cell": {"vectors, Å": [[12.228, 0.0, 0.0], [0.0, 12.228, 0.0], [0.0, 0.0, 12.228]], "atoms, Å": [["O", 3.47, 9.34, 10.93], ["O", 3.89, 9.72, 2.02], ["O", 3.37, 11.59, 0.13], ["O", 7.86, 7.09, 7.64], ["O", 8.27, 10.4, 0.64], ["O", 5.36, 2.2, 9.49], ["O", 9.62, 0.65, 6.9], ["O", 6.12, 5.64, 2.95], ["O", 6.11, 4.36, 8.05], ["O", 6.62, 10.54, 8.73], ["O", 5.21, 8.05, 0.5], ["O", 7.16, 11.96, 6.58], ["O", 6.48, 3.15, 3.27], ["O", 5.75, 7.58, 4.61], ["O", 2.43, 7.95, 0.72], ["O", 7.62, 2.02, 7.96], ["O", 11.93, 8.77, 6.02], ["O", 1.82, 7.38, 5.04], ["O", 5.48, 1.11, 4.46], ["O", 4.67, 11.6, 7.3], ["O", 6.63, 3.99, 0.78], ["O", 3.73, 9.2, 5.05], ["O", 3.69, 3.15, 4.69], ["O", 4.79, 1.66, 12.19], ["O", 4.27, 4.15, 1.83], ["O", 6.19, 9.95, 11.32], ["O", 7.88, 1.89, 5.27], ["O", 1.01, 10.78, 1.72], ["O", 4.69, 5.96, 11.46], ["O", 3.2, 1.05, 6.04], ["O", 2.32, 0.17, 8.48], ["O", 8.82, 4.25, 6.83], ["O", 9.31, 8.21, 5.24], ["O", 5.82, 10.16, 3.78], ["O", 3.81, 5.68, 4.53], ["O", 12.04, 11.24, 7.17], ["O", 2.3, 10.94, 6.3], ["O", 7.49, 7.6, 11.58], ["O", 5.84, 7.93, 9.76], ["O", 7.82, 0.88, 2.89], ["O", 10.37, 11.15, 4.71], ["O", 4.61, 11.63, 10.08], ["O", 3.9, 9.0, 7.94], ["O", 9.72, 12.05, 9.62], ["O", 3.06, 1.36, 1.82], ["O", 9.68, 10.39, 7.21], ["O", 1.18, 10.02, 4.17], ["O", 5.25, 12.01, 1.93], ["O", 1.02, 2.18, 7.06], ["O", 9.2, 5.05, 4.16], ["O", 6.13, 9.56, 6.33], ["O", 5.35, 2.28, 6.74], ["O", 3.47, 11.46, 3.87], ["O", 3.95, 7.18, 2.61], ["O", 11.59, 0.78, 5.63], ["O", 7.22, 12.21, 10.66], ["Si", 3.28, 11.0, 10.79], ["Si", 8.05, 1.07, 6.66], ["Si", 4.43, 1.91, 5.45], ["Si", 10.67, 11.57, 6.34], ["Si", 5.84, 4.2, 2.21], ["Si", 6.1, 2.73, 8.11], ["Si", 4.95, 6.47, 3.7], ["Si", 6.01, 8.35, 11.37], ["Si", 6.91, 1.75, 3.95], ["Si", 4.2, 0.55, 0.95], ["Si", 6.15, 11.1, 10.19], ["Si", 3.14, 12.09, 7.12], ["Si", 5.41, 9.11, 4.96], ["Si", 6.12, 10.91, 7.24], ["Si", 4.65, 10.85, 2.89], ["Si", 2.61, 10.43, 4.77], ["Si", 3.88, 8.24, 1.39], ["Ru", 9.43, 5.88, 7.77], ["Ru", 10.28, 9.23, 3.84], ["Ru", 9.87, 0.4, 3.09], ["Ru", 5.98, 3.12, 11.26], ["Ru", 0.4, 6.43, 9.82], ["Ru", 11.35, 0.41, 10.58], ["Ru", 1.0, 1.48, 1.99], ["Ru", 11.92, 11.25, 3.09], ["Ru", 12.16, 8.89, 9.61], ["Ru", 9.26, 8.46, 7.4], ["Ru", 4.43, 7.17, 8.54], ["Ru", 1.26, 4.09, 1.39], ["Ru", 0.52, 3.55, 5.73], ["Ru", 2.71, 4.66, 5.9], ["Ru", 1.67, 1.42, 9.99], ["Ru", 10.59, 4.98, 10.06], ["Ru", 9.77, 5.28, 2.29], ["Ru", 10.33, 6.77, 4.28], ["Ru", 12.07, 6.47, 2.03], ["Ru", 11.56, 7.43, 7.44], ["Ru", 10.03, 2.73, 11.07], ["Ru", 7.67, 6.9, 9.57], ["Ru", 1.35, 4.2, 10.77], ["Ru", 11.9, 1.81, 4.02], ["Ru", 0.1, 2.21, 11.98], ["Ru", 9.22, 6.29, 11.91], ["Ru", 3.44, 4.55, 0.05], ["Ru", 9.99, 7.81, 1.83], ["Ru", 0.83, 9.56, 7.46], ["Ru", 1.91, 3.22, 3.64], ["Ru", 1.89, 6.17, 7.84], ["Ru", 2.76, 8.03, 6.68], ["Ru", 7.89, 1.72, 11.25], ["Ru", 1.26, 11.05, 9.66], ["Ru", 1.47, 9.12, 11.57], ["Ru", 8.01, 4.5, 10.41], ["Ru", 12.23, 9.06, 1.61], ["Ru", 3.06, 5.96, 10.19], ["Ru", 10.01, 10.41, 1.55], ["Ru", 9.13, 11.52, 11.44], ["Ru", 0.41, 6.02, 5.62], ["Ru", 11.82, 4.81, 7.83], ["Ru", 11.44, 7.58, 11.95], ["Ru", 2.59, 2.26, 12.18], ["Ru", 10.87, 2.71, 1.83], ["Ru", 11.42, 10.23, 11.53], ["Ru", 8.75, 1.45, 1.16], ["Ru", 10.0, 10.12, 9.24], ["Ru", 0.25, 8.14, 4.09], ["Ru", 10.07, 7.52, 9.72], ["Ru", 5.64, 5.19, 9.94], ["Ru", 9.51, 3.42, 8.54], ["Ru", 1.1, 11.86, 0.02], ["Ru", 11.29, 4.73, 0.21], ["Ru", 10.42, 4.45, 5.66], ["Ru", 11.11, 0.38, 0.98], ["Ru", 9.19, 8.88, 11.87], ["Ru", 11.25, 2.15, 7.01], ["Ru", 1.41, 6.3, 12.2], ["Ru", 11.89, 4.42, 3.56], ["Ru", 1.88, 3.52, 8.2], ["Ru", 4.04, 4.8, 7.97], ["Ru", 1.84, 5.85, 3.5], ["Ru", 3.67, 3.4, 10.02], ["Ru", 11.85, 2.75, 9.42], ["Ru", 2.48, 8.55, 9.25], ["Ru", 8.63, 3.94, 0.6]]}, "notes_on_the_results": {"doubts": ["Above about 300 µΩ·cm, localisation and the functionals' too small gaps matter, so the true value may be far higher.", "Its elements have begun to part, on the scale of the whole cell, so the value may depend on the cell's size.", "A relaxation stopped early, with forces of up to 0.09 eV/Å and pressures of up to 0.0 GPa."]}, "run_times": ["melting and quenching, on the learned potential PET-MAD-XS, 3 runs (140 atoms): 1,049 to 1,116 s each on 4 vCPUs (Intel Xeon).", "relaxations with the learned potential PET-MAD, and not DFT, 3 runs (140 atoms): 43 to 82 s each on 4 vCPUs (AMD EPYC).", "PBEsol relaxation, in VASP, 8 runs (140 atoms): 581 to 3,131 s each on 32 vCPUs (AMD EPYC, Intel Xeon).", "r²SCAN single point with optical matrix elements, in VASP, 3 runs (140 atoms): 780 to 1,258 s each on 32 vCPUs (AMD EPYC, Intel Xeon).", "PBEsol single point with optical matrix elements, in VASP, 3 runs (140 atoms): 704 to 856 s each on 32 vCPUs (Intel Xeon).", "LDA single point with optical matrix elements, in VASP, 3 runs (140 atoms): 790 to 1,178 s each on 32 vCPUs (AMD EPYC, Intel Xeon)."]}